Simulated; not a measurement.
{"formula": "PtHg", "space_group": "P4/mmm", "property": "Bader charges", "method": {"name": "r²SCAN, with Bader's analysis of the density", "program": "our DFT code", "known_error": "In our tests on over 100 crystals, our DFT code's and VASP's mean charges of an element differed by 0.01 e in the median, and by about 0.3 e at most, in perchlorates, where our DFT code's match a calculation with all the electrons."}, "notes": ["A Bader charge is not an oxidation state: in a salt it's usually smaller, and in an alloy it also counts how the atoms share the space.", "Our own script averages the atoms' charges, and gives any maximum of the density on a bond between two like atoms of a non-metal or metalloid to those atoms.", "Electrons between the atoms, as in an electride, count as an atom's unless the density has a maximum there.", "The values leave out spin–orbit coupling."], "structure": {"cell": {"a": 3.002, "c": 3.906}, "sites": [["Pt", "1a", 0, 0, 0], ["Hg", "1d", 0.5, 0.5, 0.5]], "relaxed_in": "r²SCAN", "starting_structure": "a measured one from the Crystallography Open Database"}, "values": {"mean_charges_e": {"Pt": -0.28, "Hg": 0.28}, "mean_basin_volumes_Å3": {"Pt": 18.3, "Hg": 16.9}}, "ground_state": {"method": "r²SCAN", "program": "our DFT code", "energy_above_hull_meV_per_atom": 84, "magnetic_order": "none"}, "run_times": {"this_property": ["Our DFT code, r²SCAN single point with Bader charges (2 atoms, 5,808 k-points): 10 s on 4 vCPUs (AMD EPYC)."]}}